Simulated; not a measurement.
{"formula": "TbAg2Si2", "space_group": "I4/mmm", "property": "relaxed structure and formation energy", "method": {"name": "r²SCAN", "program": "our DFT code", "known_error": "On compounds of trivalent lanthanides with 4f in the core in our tests, it missed measured volumes by 1.5% and five formation enthalpies by 0.1 eV per atom on average. Its competing phases and elements may have used one too. Put on one zero, their energies agreed within 0.13 meV per atom in nine of ten, but about one magnetic run in fifty ended in another state."}, "notes": ["A learned potential took the relaxation's first steps, and DFT finished it. No distortion of lower symmetry was looked for, except any that an order of spins or orbitals brings, so the crystal may be unstable against one.", "The hull is built from a list of measured and predicted phases of these elements, in the same method. Most of those were relaxed by a learned potential and then loosely by DFT, which in a few left the potential's cell as it was.", "The states at the Fermi level are averaged over about 0.1 eV.", "Our list of phases has no other structure of this formula, so none was compared.", "Tb is calculated as trivalent, with its 4f electrons held in the core, so their moment and levels are left out. Its PAW file is pslibrary's, regenerated with an added f projector that was set by agreement with VASP."], "values": {"formation_energy_eV_per_atom": -0.43, "energy_above_hull_meV_per_atom": 0, "band_gap_eV": 0.0, "states_at_fermi_level_per_eV_per_atom": 0.19, "unenhanced_sommerfeld_coefficient_mJ_per_K2_per_mol_of_atoms": 0.45, "density_g_per_cm3": 7.79, "volume_Å3_per_atom": 18.36, "magnetic_order_without_4f_moments": "none", "dimensions_of_bonding": 3, "is_polar": false, "nearest_neighbours_Å": {"Si–Si": 2.28, "Ag–Si": 2.58, "Tb–Si": 3.14}, "neighbours": {"Tb": "8 Si at 3.14 Å and 8 Ag at 3.38 Å", "Ag": "4 Si at 2.58 Å, 4 Ag at 2.93 Å and 4 Tb at 3.38 Å", "Si": "1 Si at 2.28 Å, 4 Ag at 2.58 Å and 4 Tb at 3.14 Å"}, "lowest_mixture_of_other_formulas": [{"formula": "Tb2AgSi3", "space_group": "Fmmm", "share_of_atoms": 0.6, "formation_energy_eV_per_atom": -0.692, "structure_is_from": "OQMD"}, {"formula": "Ag", "share_of_atoms": 0.3}, {"formula": "Si", "share_of_atoms": 0.1}], "energy_above_that_mixture_meV_per_atom": -14}, "measured": ["Measured at an unlisted temperature: a = 4.130 Å and c = 10.722 Å (Szytuła et al., Journal of Magnetism and Magnetic Materials, 2003; COD 1509718). The relaxed volume is 0.4% larger. In the measured cell, the relaxed fractional coordinates put every atom within 0.04 Å of its measured place.", "Measured: volume 18.29 Å³/atom (diffraction)."], "structure": {"cell": {"a": 4.141, "c": 10.711}, "sites": [["Tb", "2a", 0, 0, 0], ["Ag", "4d", 0, 0.5, 0.25], ["Si", "4e", 0, 0, 0.3934]], "relaxed_in": "r²SCAN", "before_relaxation": {"source": "a measured one from the Crystallography Open Database", "space_group": "I4/mmm", "cell": {"a": 4.13, "c": 10.722}, "sites": [["Tb", "2a", 0, 0, 0], ["Ag", "4d", 0, 0.5, 0.25], ["Si", "4e", 0, 0, 0.3963]]}}, "notes_on_the_results": {"notes": ["The formation energy is relative to hcp Tb (with weak ferromagnetic 5d moments in r²SCAN; another order or stacking of that metal may lie slightly lower), fcc Ag and diamond Si.", "The relaxed crystal is itself among the listed phases, one from the Materials Project, and the Materials Project or the COD lists a sample in its space group.", "Formation energies here have false steps from one lanthanide to the next. The energy above the hull mostly cancels these steps. These calculations overstate the lanthanides' contraction. In our r²SCAN tests against measured cells, insulators' volumes were typically 2% too large with Pr or Nd and 1 to 2% too small with Dy to Tm, against 0.5% too large with Y, La or Lu.", "No lower state came from starting with parallel spins."]}, "run_times": {"relaxation_and_ground_state": ["Our DFT code, r²SCAN single point, 5 runs (5 atoms): from 5 s (400 k-points, light settings) to 10 s (972 k-points) on 4 vCPUs (AMD EPYC), summing to 35 s.", "Our DFT code, r²SCAN relaxation, 2 runs (5 atoms, 5 steps): 10 s (400 k-points) and 13 s (972 k-points) on 4 vCPUs (AMD EPYC).", "Our DFT code, r²SCAN single point with band energies (5 atoms, 512 k-points, bands at 210 k-points): 13 s on 4 vCPUs (AMD EPYC).", "Together these used 4.7 vCPU-minutes."]}}